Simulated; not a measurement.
{"step": "Al(C2H5)2* + TiI4* → Al(C2H5)2I* + TiI3*", "face": "γ-TiAl(110)", "about": "Part of a network of reactions for the thermal atomic layer deposition of TiAl on itself. The slab was cut from the crystal at rev-vdW-DF2's lattice (a = 2.808, c = 4.064 Å), and is 8.4 Å thick, with its lowest 57% of atoms held and Al outermost. Its indices are those of the usual four-atom cell, whose a is √2 times that one. In rev-vdW-DF2 it had the lowest surface energy, by only 1 to 3%, of 8 endings of 5 low-index faces that aren't polar, each in its smallest cell, at chemical potentials midway between those of the film's equilibria with its two neighbouring solids. In rev-vdW-DF2's tests of this slab with Cl, CO and an adatom, a finer k-mesh than the energies' moved an energy of adsorption by up to 0.02 eV (1.3%), a wider cell (where the site was the same) by 0.02 eV (1.4%), and more held layers by 0.09 eV (6.0%), where the percentages are of those energies' mean size. The film is taken to be this form of the crystal, though it may grow in another, or be amorphous. The clean slab has no moment in rev-vdW-DF2, but r²SCAN+rVV10 has a magnetic state that is 5 meV an atom lower, which isn't used.", "method": "Plane-wave PAW DFT in our DFT code. rev-vdW-DF2 made the structures and vibrations, from starts that learned potentials proposed, and r²SCAN+rVV10, optB88-vdW and RPBE are single points on those structures. optB88-vdW is close kin to rev-vdW-DF2, so their agreement shows little, and RPBE has no dispersion, so it binds large fragments too weakly. A star marks what is adsorbed. Each fragment is alone in its cell on a clean face, where a film that grows is crowded and rough. Energies are electronic, with no zero-point energy unless they say so. The slab is Al64Ti48, with its lowest 64 atoms held, in a cell of 1.83 nm² by 27.5 Å, with a dipole correction. Its k-mesh is 2×2 shifted for structures and 2×2 shifted for energies, which are extrapolated from a Gaussian smearing of 0.2 eV. Each energy had a search for lower electronic states. rev-vdW-DF2's also tested for a magnet, and the other methods have spin only where it found one. Wavenumbers are with the slab held still, so by the reduced mass the stretch of a bond to one of its atoms is too low, by up to about half where that atom is much the lighter. Reactants and products are each at their lowest found, and apart, from runs that aren't among those timed here. For a metal complex that any cycle doses, a whole silane, H2, O2, O3 and N2O, that is only among the forms in which it lands from the gas. Atoms count as bonded within 1.22 times the sum of their covalent radii plus 0.1 Å, and hollows of different stacking aren't told apart.", "search": "The learned potential PET-MAD began 18 scans and 40 guesses with the bonds half made, and refined the lowest, which it also tried at 24 other places. Another learned potential climbed from 32 copies of the lowest tops. DFT tried 3 of the lowest paths, and a lower one may exist. Moves between sites and conformers are taken to be faster than the step. One calculator jumped between all these structures, which is the likely cause of any warning on its trajectory's energy.", "known_errors": ["Against 15 barriers of small molecules on Ru, Rh, Ir and NiAl, derived from measurements (three are those of functionals that match molecular beams, one of them RPBE), the mean absolute error was 0.41 eV (46% of the mean size) in rev-vdW-DF2, 0.50 (55%) in r²SCAN+rVV10, 0.35 (39%) in optB88-vdW and 0.16 (18%) in RPBE. On average rev-vdW-DF2 put the 7 from the gas 0.56 eV (77%) too low, the 5 splittings on the surface 0.29 eV (31%) too low and the 3 recombinations 0.28 eV (22%) too high. In rev-vdW-DF2, 29 differences between them of over 0.2 eV (0.87 on average) were 58% off, and 86% had the right sign. So rev-vdW-DF2 missed our pass mark (0.2 eV and 25%, with differences under 50% off and 85% right in sign). RPBE met it. Trends between faces are barely tested. No measured case had a halogen, a precursor or a large ligand, or was on Mo or a silicide.", "In all 26 whole reactions that were checked against tabulated enthalpies (of metal halides, carbonyls and RuO₄), all four methods put the way from the gaseous precursor to the film too far uphill, by a mean 1.6 to 1.9 eV a molecule (47% to 57% of the mean size). Their spread doesn't show this error, and how it's shared among the steps is unknown.", "A random 162 steps were searched again on PET-MAD alone, about three times as hard and from another seed. In rev-vdW-DF2 its top was over 0.1 eV lower (about 14% of a typical barrier) in 24, and that much higher in 11. Only 10 of the lower ones were converged saddles that lead to the products, and those were at most 0.5 eV lower.", "As a test of the program alone, VASP made r²SCAN+rVV10 single points on the same structures for 1099 steps of smaller fragments without spin. Its barriers differed from our DFT code's by a mean 0.004 eV (0.6% of their mean size), and by at most 0.03."], "outcome": "The top is a saddle that was converged on DFT's forces, with a negative curvature along its mode. DFT relaxations from its two sides gave the structures before and after it. Those could stop at 0.05 eV/Å, so either may be a shelf and no true minimum.", "rates": {"about": "By transition-state theory, at kT/h over the highest in free energy of the top and the two sides, with no tunnelling, diffusion or count of equivalent paths. Where two fragments meet, a constant is per site, and is to be multiplied by both coverages. The adsorbate's atoms vibrate harmonically on a rigid slab, with imaginary modes and those under 50 cm⁻¹ raised to that, which understates the entropy of what is loosely bound.", "°C": [200, 300, 400], "backward": {"rev-vdW-DF2_zero_point_change_to_the_top_eV": 0.0, "rev-vdW-DF2_prefactor_over_the_top_at_300_°C_per_s": "5.7e+11", "log10_rate_constant_per_s": {"rev-vdW-DF2": [12.6, 12.5, 12.4], "r²SCAN+rVV10": [12.7, 12.6, 12.5], "optB88-vdW": [12.8, 12.6, 12.5], "RPBE": [10.5, 10.8, 10.9], "range": [2.3, 1.8, 1.6], "range_without_RPBE": [0.2, 0.1, 0.1]}}}, "in_rev-vdW-DF2": {"apart": {"TiI4*": "I to 1 Al (×3)", "Al(C2H5)2I*": "Al to 3 Al and 1 Ti; C to 1 Al; I to 1 Al", "TiI3*": "Ti to 4 Al and 1 Ti; I to 1 Al (×3)"}, "along_the_path": {"before": {"eV_against_the_top_on_the_structures_mesh": -0.1, "parting_Ti16–I19_Å": 2.89, "forming_Al1–I19_Å": 4.52, "bonded": "Al to 3 Al and 1 Ti; C to 1 Al; Ti to 4 Al and 1 Ti; I to 1 Al (×4)"}, "top": {"eV_against_the_top_on_the_structures_mesh": 0.0, "parting_Ti16–I19_Å": 3.8, "forming_Al1–I19_Å": 3.42, "bonded": "Al to 4 Al and 1 Ti; C to 1 Al; Ti to 4 Al and 1 Ti; I to 1 Al (×3); I to 2 Al"}, "after": {"eV_against_the_top_on_the_structures_mesh": 0.0, "parting_Ti16–I19_Å": 4.11, "forming_Al1–I19_Å": 3.09, "bonded": "Al to 3 Al and 1 Ti; C to 1 Al; Ti to 4 Al and 1 Ti; I to 1 Al (×3); I to 2 Al"}}, "at_the_top": {"bonds_to_the_slab_Å": {"Al1–Al(s)": [2.6, 2.91, 2.91, 3.17], "Al1–Ti(s)": [2.69], "C2–Al(s)": [2.14], "Ti16–Ti(s)": [2.71], "Ti16–Al(s)": [2.88, 2.92, 2.97, 3.0], "I17–Al(s)": [2.83], "I18–Al(s)": [2.76], "I19–Al(s)": [2.84, 2.93], "I20–Al(s)": [2.78]}, "own_bonds_Å": {"Al1–C2": 2.36, "C2–C5": 1.53, "Al1–C9": 2.0, "C9–C12": 1.53, "Ti16–I17": 2.77, "Ti16–I18": 2.85, "Ti16–I20": 2.79}, "bader_charge_e": -2.0, "bader_charges_e": {"Al1": 0.99, "C2": -0.83, "C5": 0.02, "C9": -0.66, "C12": 0.04, "Ti16": 1.04, "I17": -0.6, "I18": -0.62, "I19": -0.65, "I20": -0.63}, "work_function_eV": {"clean": 4.27, "with_it": 4.43}, "d_band_centre_of_the_bonded_atoms_when_clean_eV": 1.13, "moment_of_the_cell_μB": 0.35, "largest_move_of_a_slab_atom_Å": 0.28, "wavenumbers_cm-1": "5 21 32 38 52 61 66 74 75 75 82 85 88 95 97 115 123 134 152 163 185 188 197 212 226 228 238 322 377 491 551 583 861 902 927 936 980 998 1154 1160 1187 1215 1359 1363 1375 1384 1430 1439 1445 1456 2880 2886 2900 2916 2923 2930 2974 2977 2978 3007", "structure_Å": "Al1 0.00 0.00 1.40; C2 -0.19 -2.15 2.34; H3 0.35 -3.12 2.33; H4 0.49 -1.56 2.99; C5 -1.56 -2.32 3.00; H6 -2.13 -1.38 3.01; H7 -1.47 -2.66 4.05; H8 -2.17 -3.05 2.45; C9 -0.32 1.12 3.02; H10 -1.34 1.53 2.87; H11 0.36 1.99 2.88; C12 -0.17 0.58 4.44; H13 -0.32 1.37 5.19; H14 -0.90 -0.21 4.66; H15 0.84 0.16 4.61; Ti16 6.89 0.39 1.53; I17 6.15 2.75 2.76; I18 9.42 0.74 2.79; I19 3.23 0.03 2.51; I20 6.72 -2.05 2.88; Ti(s) -0.11 0.31 -1.27; Al(s) -0.01 2.83 -0.03; Al(s) -0.25 -2.29 0.21; Al(s) 2.25 1.24 0.03; Al(s) -2.46 -0.52 -0.07; Ti(s) 6.84 0.35 -1.17; Al(s) 4.47 -0.55 0.02; Al(s) 6.96 2.90 0.06; Al(s) 6.69 -2.21 0.10; Al(s) 9.23 1.24 0.08"}}, "notes": ["Al(C2H5)2* has no energy, as it relaxed to Al(C2H5)* + C2H5*.", "TiI4* is taken as it lands from the gas, with no full bond from its Ti to the slab. A form with one may be much lower, and may be the one in which it lands on another face.", "Whatever has over nine atoms other than H is in a wider cell than the rest. Each energy is taken against its own cell's clean slab."], "doubts": ["Some of these results are doubtful; see the notes after them."], "notes_on_the_results": {"doubts": ["TiI4* has a moment, but r²SCAN+rVV10 would make the whole slab a magnet. So that method ran without spin, and its energy includes rev-vdW-DF2's change with spin, of -0.06 eV.", "TiI4* has a moment in RPBE that differs from rev-vdW-DF2's by over 2 μB, so that energy may include the slab's own magnetism.", "On a rigid slab the saddle has no imaginary mode, so its lowest one is left out of the rates.", "The top has a moment, but r²SCAN+rVV10 would make the whole slab a magnet. So that method ran without spin, and its energy includes rev-vdW-DF2's change with spin, of -0.00 eV.", "The top has a moment in RPBE that differs from rev-vdW-DF2's by over 2 μB, so that energy may include the slab's own magnetism.", "The top had the program's warning on its electronic state: unconfirmed state."]}, "run_times": ["a search for a fragment's poses with the learned potential PET-MAD (127 atoms): 1,967 s on 16 vCPUs (Intel Xeon).", "a search for a step's saddles with the learned potential PET-MAD (132 atoms): 2,231 s on 16 vCPUs (AMD EPYC).", "rev-vdW-DF2 search for a saddle and its ends in our DFT code, with the learned potential PET-MAD choosing the steps (132 atoms): 6,651 s on 16 vCPUs (Intel Xeon).", "rev-vdW-DF2 relaxation of a slab in our DFT code (112 atoms): 58 s on 16 vCPUs (AMD EPYC).", "rev-vdW-DF2 single point on a slab in our DFT code, with a search for lower electronic states, 4 runs (112 to 132 atoms): 32 to 1,630 s each on 16 vCPUs (AMD EPYC, Intel Xeon).", "r²SCAN+rVV10 single point on a slab in our DFT code, with a search for lower electronic states, 2 runs (112 to 132 atoms): 96 to 179 s each on 16 vCPUs (AMD EPYC).", "optB88-vdW single point on a slab in our DFT code, with a search for lower electronic states, 2 runs (112 to 132 atoms): 53 to 1,019 s each on 16 vCPUs (AMD EPYC).", "RPBE single point on a slab in our DFT code, with a search for lower electronic states, 2 runs (112 to 132 atoms): 35 to 1,376 s each on 16 vCPUs (AMD EPYC, Intel Xeon).", "searches for saddles and their ends with a learned potential, and not DFT (132 atoms): 35 s on one shared H100.", "rev-vdW-DF2 force constants of an adsorbate by finite differences in our DFT code, 4 runs (132 atoms): 1,446 to 3,162 s each on 16 vCPUs (AMD EPYC, Intel Xeon)."]}